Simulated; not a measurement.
{"step": "CH3C(O)CHC(CH2)O* → CH3C(O)CHCCH2* + O*", "face": "PtSi(011)", "about": "Part of a network of reactions for the thermal atomic layer deposition of PtSi on itself. The slab was cut from the crystal at rev-vdW-DF2's lattice (a = 5.657, b = 3.626, c = 5.967 Å), and is 8.2 Å thick, with its lowest 50% of atoms held and Si outermost. In rev-vdW-DF2 it had the lowest surface energy of 37 endings of 9 low-index faces that aren't polar, each in its smallest cell, at chemical potentials midway between those of the film's equilibria with its two neighbouring solids. In rev-vdW-DF2's tests of this slab with Cl, CO and an adatom, a finer k-mesh than the energies' moved an energy of adsorption by up to 0.02 eV (1.4%), and more held layers by 0.11 eV (9.7%), where the percentages are of those energies' mean size.", "method": "Plane-wave PAW DFT in our DFT code. rev-vdW-DF2 made the structures and vibrations, from starts that learned potentials proposed, and r²SCAN+rVV10, optB88-vdW and RPBE are single points on those structures. optB88-vdW is close kin to rev-vdW-DF2, so their agreement shows little, and RPBE has no dispersion, so it binds large fragments too weakly. A star marks what is adsorbed. Each fragment is alone in its cell on a clean face, where a film that grows is crowded and rough. Energies are electronic, with no zero-point energy unless they say so. The slab is Pt48Si48, with its lowest 48 atoms held, in a cell of 1.58 nm² by 25 Å, with a dipole correction. Its k-mesh is 2×2 shifted for structures and 2×2 shifted for energies, which are extrapolated from a Gaussian smearing of 0.2 eV. Each energy had a search for lower electronic states. rev-vdW-DF2's also tested for a magnet, and the other methods have spin only where it found one. Wavenumbers are with the slab held still, so by the reduced mass the stretch of a bond to one of its atoms is too low, by up to about half where that atom is much the lighter. Reactants and products are each at their lowest found, and apart, from runs that aren't among those timed here. Atoms count as bonded within 1.22 times the sum of their covalent radii plus 0.1 Å, and hollows of different stacking aren't told apart.", "search": "The learned potential PET-MAD began 18 scans and 40 guesses with the bonds half made, and refined the lowest, which it also tried at 24 other places. Another learned potential climbed from 32 copies of the lowest tops. DFT tried 4 of the lowest paths, and a lower one may exist. Moves between sites and conformers are taken to be faster than the step. One calculator jumped between all these structures, which is the likely cause of any warning on its trajectory's energy.", "known_errors": ["Against 15 barriers of small molecules on Ru, Rh, Ir and NiAl, derived from measurements (three are those of functionals that match molecular beams, one of them RPBE), the mean absolute error was 0.41 eV (46% of the mean size) in rev-vdW-DF2, 0.50 (55%) in r²SCAN+rVV10, 0.35 (39%) in optB88-vdW and 0.16 (18%) in RPBE. On average rev-vdW-DF2 put the 7 from the gas 0.56 eV (77%) too low, the 5 splittings on the surface 0.29 eV (31%) too low and the 3 recombinations 0.28 eV (22%) too high. In rev-vdW-DF2, 29 differences between them of over 0.2 eV (0.87 on average) were 58% off, and 86% had the right sign. So rev-vdW-DF2 missed our pass mark (0.2 eV and 25%, with differences under 50% off and 85% right in sign). RPBE met it. Trends between faces are barely tested. No measured case had a halogen, a precursor or a large ligand, or was on Mo or a silicide.", "A random 162 steps were searched again on PET-MAD alone, about three times as hard and from another seed. In rev-vdW-DF2 its top was over 0.1 eV lower (about 14% of a typical barrier) in 24, and that much higher in 11. Only 10 of the lower ones were converged saddles that lead to the products, and those were at most 0.5 eV lower.", "As a test of the program alone, VASP made r²SCAN+rVV10 single points on the same structures for 1099 steps of smaller fragments without spin. Its barriers differed from our DFT code's by a mean 0.004 eV (0.6% of their mean size), and by at most 0.03."], "outcome": "The top is a saddle that was converged on DFT's forces, with a negative curvature along its mode. DFT relaxations from its two sides gave the structures before and after it. Those could stop at 0.05 eV/Å, so either may be a shelf and no true minimum.", "top_above_the_reactants_eV": {"rev-vdW-DF2": 1.34, "r²SCAN+rVV10": 1.38, "optB88-vdW": 1.33, "RPBE": 1.09, "range": "0.29 eV, 23% of their mean size (0.05 eV without RPBE)"}, "reaction_energy_eV": {"rev-vdW-DF2": 0.16, "r²SCAN+rVV10": 0.13, "optB88-vdW": 0.03, "RPBE": -0.22, "range": "0.38 eV, 281% of their mean size (0.13 eV without RPBE)", "signs": "differ, but only by RPBE's"}, "rates": {"about": "By transition-state theory, at kT/h over the highest in free energy of the top and the two sides, with no tunnelling, diffusion or count of equivalent paths. Where two fragments meet, a constant is per site, and is to be multiplied by both coverages. The adsorbate's atoms vibrate harmonically on a rigid slab, with imaginary modes and those under 50 cm⁻¹ raised to that, which understates the entropy of what is loosely bound.", "°C": [200, 300, 400], "forward": {"rev-vdW-DF2_zero_point_change_to_the_top_eV": -0.07, "rev-vdW-DF2_prefactor_over_the_top_at_300_°C_per_s": "3.2e+13", "log10_rate_constant_per_s": {"rev-vdW-DF2": [-0.2, 2.3, 4.0], "r²SCAN+rVV10": [-0.6, 2.0, 3.7], "optB88-vdW": [0.0, 2.5, 4.2], "RPBE": [2.5, 4.5, 5.9], "range": [3.1, 2.5, 2.2], "range_without_RPBE": [0.6, 0.5, 0.5]}}, "backward": {"rev-vdW-DF2_zero_point_change_to_the_top_eV": -0.06, "rev-vdW-DF2_prefactor_over_the_top_at_300_°C_per_s": "9.9e+12", "log10_rate_constant_per_s": {"rev-vdW-DF2": [0.9, 3.1, 4.6], "r²SCAN+rVV10": [0.2, 2.5, 4.1], "optB88-vdW": [-0.3, 2.1, 3.7], "RPBE": [-0.4, 2.0, 3.7], "range": [1.3, 1.1, 0.9], "range_without_RPBE": [1.2, 1.0, 0.9]}}}, "in_rev-vdW-DF2": {"apart": {"CH3C(O)CHC(CH2)O*": "C to 1 Si; O to 1 Si (×2)", "CH3C(O)CHCCH2*": "C to 1 Si (×2); O to 1 Si", "O*": "O to 2 Si"}, "along_the_path": {"before": {"eV_against_the_top_on_the_structures_mesh": -0.83, "parting_C4–O5_Å": 1.47, "bonded": "C to 1 Si; C to 1 Pt; O to 1 Si (×2)"}, "top": {"eV_against_the_top_on_the_structures_mesh": 0.0, "parting_C4–O5_Å": 2.31, "bonded": "C to 1 Si; C to 1 Pt; O to 1 Si (×2)"}, "after": {"eV_against_the_top_on_the_structures_mesh": -0.22, "parting_C4–O5_Å": 3.27, "bonded": "C to 1 Si; C to 1 Pt; O to 1 Si (×2)"}}, "at_the_top": {"bonds_to_the_slab_Å": {"C1–Si(s)": [1.91], "C4–Pt(s)": [2.13], "O5–Si(s)": [1.58], "O13–Si(s)": [1.67]}, "own_bonds_Å": {"C1–C4": 1.52, "C4–C6": 1.42, "C6–C8": 1.38, "C8–C9": 1.5, "C8–O13": 1.34}, "bader_charge_e": -2.44, "bader_charges_e": {"C1": -0.62, "C4": -0.05, "O5": -1.34, "C6": 0.02, "C8": 0.6, "C9": 0.04, "O13": -1.38}, "work_function_eV": {"clean": 5.07, "with_it": 4.64}, "d_band_centre_of_the_bonded_atoms_when_clean_eV": -3.52, "largest_move_of_a_slab_atom_Å": 0.19, "wavenumbers_cm-1": "200i 47 107 131 150 156 183 227 236 330 362 413 514 562 595 619 638 777 810 915 939 993 1013 1021 1082 1167 1235 1324 1336 1357 1414 1425 1524 2937 2944 2989 3009 3011 3059", "structure_Å": "C1 0.00 0.00 1.68; H2 -0.31 -0.84 2.33; H3 -0.18 0.95 2.22; C4 1.45 -0.16 1.24; O5 1.91 2.08 1.59; C6 2.38 -0.61 2.22; H7 2.25 -0.09 3.18; C8 3.33 -1.61 2.28; C9 4.16 -1.80 3.51; H10 5.22 -1.81 3.22; H11 3.99 -1.00 4.25; H12 3.94 -2.77 3.97; O13 3.51 -2.60 1.40; Si(s) -0.72 -0.05 -0.08; Pt(s) 1.61 0.11 -0.86; Si(s) 1.74 2.50 0.08; Si(s) 4.03 -2.97 -0.14"}}, "notes_on_the_results": {"doubts": ["O* moves an atom of the slab by 1.6 Å, so it doesn't simply lie on the face as that was cut."]}, "run_times": ["a search for a fragment's poses with the learned potential PET-MAD (109 atoms): 709 s on 16 vCPUs (AMD EPYC).", "a search for a step's saddles with the learned potential PET-MAD (109 atoms): 1,390 s on 16 vCPUs (Intel Xeon).", "rev-vdW-DF2 search for a saddle and its ends in our DFT code, with the learned potential PET-MAD choosing the steps, 2 runs (109 atoms): 829 to 1,192 s each on 16 vCPUs (AMD EPYC, Intel Xeon).", "rev-vdW-DF2 relaxation of a slab in our DFT code (96 atoms): 43 s on 16 vCPUs (AMD EPYC).", "rev-vdW-DF2 single point on a slab in our DFT code, with a search for lower electronic states, 3 runs (96 to 109 atoms): 25 to 424 s each on 16 vCPUs (AMD EPYC).", "r²SCAN+rVV10 single point on a slab in our DFT code, with a search for lower electronic states, 2 runs (96 to 109 atoms): 137 to 152 s each on 16 vCPUs (AMD EPYC).", "optB88-vdW single point on a slab in our DFT code, with a search for lower electronic states, 2 runs (96 to 109 atoms): 42 to 57 s each on 16 vCPUs (AMD EPYC, Intel Xeon).", "RPBE single point on a slab in our DFT code, with a search for lower electronic states, 2 runs (96 to 109 atoms): 25 to 35 s each on 16 vCPUs (AMD EPYC).", "searches for saddles and their ends with a learned potential, and not DFT (109 atoms): 24 s on one shared H100.", "rev-vdW-DF2 force constants of an adsorbate by finite differences in our DFT code, 3 runs (109 atoms): 784 to 1,306 s each on 16 vCPUs (AMD EPYC, Intel Xeon)."]}